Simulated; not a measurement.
{"formula": "CaMg2Bi2", "space_group": "P-3m1", "property": "point defect", "of": {"defect": "interstitial Mg"}, "method": {"name": "r²SCAN+rVV10 supercell at one k-point, searched from several starting structures in PBEsol, corrected for its size, and set against HSE06's band edges", "program": "VASP 6.6.1, with our DFT code for the band edges and the permittivity, and pydefect 0.10.1 for the correction", "known_error": "This sort of defect wasn't checked systematically, but donors' levels deeper than 0.1 eV were 0.4 eV from measured ones on average, and anion vacancies' 0.6 eV; formation energies were 0.5 eV off for Schottky and Frenkel pairs, nearly all in halides, and a like calculation of neutral oxygen vacancies was 0.8 eV off."}, "notes": ["Charges from +2 to 0 were calculated, in a supercell of 50 atoms whose images lie 11.2 Å apart. There, at one mean-value k-point, away from Γ, VASP relaxed six defect structures with PBEsol, and then, with r²SCAN+rVV10, the best at each charge that the defect held. A relaxation stops, often at its first step in the second functional, once it is predicted to gain under 4 meV more in the first or 8 meV in the second, and that gain is counted. One that runs out of steps may have up to 50 meV left. The size correction (after Kumagai and Oba) uses a static permittivity of 16.1 to 18.0 by axis.", "Only its likeliest places were calculated, so a lower one may have been missed. Only the nearest neighbours are listed, so longer bonds may be left out.", "The remaining notes are on the crystal's structure and ground state.", "The ground state's two gaps alone don't show whether spin–orbit coupling has inverted the bands.", "Without spin–orbit coupling, the gap in r²SCAN+rVV10 of a compound of Pb, Bi or Po can be far wider than the real one, as it is in PbTe and Bi₂Te₃.", "With spin–orbit coupling a gap in r²SCAN+rVV10 is usually too narrow, unless the bands are inverted, so it needn't be nearer the real one than the gap without."], "caution": "Some of these results are doubtful; see the notes after them.", "values": {"host_band_gap_eV": 1.12, "stable_charges": [2, 1, 0], "further_charges_may_be_stable": true, "transition_levels": [{"charges": "+2/+1", "above_valence_band_eV": 0.45, "below_conduction_band_eV": 0.67}, {"charges": "+1/0", "above_valence_band_eV": 0.72, "below_conduction_band_eV": 0.39}], "formation_energy_with_fermi_level_at_valence_band_top_eV": {"+2": 0.27, "+1": 0.72, "0": 1.44}, "formation_energy_with_fermi_level_in_mid_gap_eV": 1.28, "growth_for_these_energies": {"favours_the_defect": "most", "chemical_potentials_from_elements_at_0_K_eV": {"Mg": 0.0}, "in_equilibrium_with": ["elemental Mg"]}, "opposite_growth": {"chemical_potentials_from_elements_at_0_K_eV": {"Mg": -0.78}, "in_equilibrium_with": ["solid CaBi₂ from the Materials Project"], "adds_to_formation_energy_eV": 0.78}, "unpaired_electrons": {"+2": 0, "+1": 1, "0": 0}}, "structure": {"cell": {"a": 4.735, "c": 7.652}, "sites": [["Ca", "1a", 0, 0, 0], ["Mg", "2d", "1/3", "2/3", 0.3715], ["Bi", "2d", "1/3", "2/3", 0.7591]], "relaxed_in": "r²SCAN+rVV10", "starting_structure": "a measured one from the Crystallography Open Database"}, "ground_state": {"method": "r²SCAN+rVV10", "program": "our DFT code", "energy_above_hull_meV_per_atom": 0, "magnetic_order": "none"}, "notes_on_the_results": {"notes": ["Aligned by the mean electrostatic potential, HSE06's valence-band top lies 0.13 eV below r²SCAN+rVV10's, and its conduction-band bottom 0.01 eV below r²SCAN+rVV10's, whose gap is 1.00 eV with the supercell's settings. These values leave out spin–orbit coupling, which narrows the ground state's gap by 0.58 eV. Unless it is said below, a deep level stays put while those edges move, so its depth changes by that edge's shift.", "At a charge of +1 and 0 the electron has a wide orbital made of the band's own states, so that electron's energy is counted from the conduction-band bottom, and moves with it from r²SCAN to HSE06.", "At a charge of +2, it has 6 Mg at 3.10 Å, 6 Bi at 3.25 to 3.34 Å and 2 Ca at 3.85 to 3.89 Å. At a charge of +1, with one unpaired electron and 34% of the atoms' spin on one Mg, it has 6 Mg at 3.08 Å, 6 Bi at 3.30 to 3.36 Å and 2 Ca at 3.83 Å. At a charge of 0, it has 6 Mg at 3.03 to 3.07 Å, 6 Bi at 3.35 to 3.38 Å and 2 Ca at 3.77 Å.", "The following capture's numbers are only for information, and aren't settled, since a carrier has a wide orbital, which so small a cell confines. At a charge of +2 the defect can capture an electron from the conduction-band bottom, which frees 0.67 eV. The atoms then move, by 2.1 amu^½ Å in mass-weighted distance, and give 0.13 eV to phonons, so the emission peaks at 0.54 eV. Of that relaxation, 0.05 eV is the correction for the cell's size, mostly for the ions' polarisation beyond it. The motion and its forces are only those within the cell. They relax too little within the cell for the phonons' energy to be told from noise, but by a classical estimate the band is 0.19 eV wide at half its height at 300 K. As it came, that energy is 17 meV, for a Huang–Rhys factor of 7.5, which is only for information. The two states' parabolas cross 0.57 eV up, which is the classical barrier to capture without light. Any error in HSE06's gap passes into these energies.", "No run was made at a negative charge, since the search stops where PBEsol shows no level of the defect's own for more electrons, so such a state isn't ruled out."]}, "run_times": {"this_property": ["Our DFT code, r²SCAN single point, 2 runs (5 atoms): 6 s (75 k-points) and 9 s (288 k-points) on 4 vCPUs (Intel Xeon).", "Our DFT code, r²SCAN single point with band energies, 3 runs (5 atoms): from 6 s (75 k-points, bands at 25 k-points) to 10 s (75 k-points, bands at 68 k-points) on 4 vCPUs, summing to 22 s.", "Our DFT code, HSE06 single point (5 atoms, 144 k-points): 21 s on 16 vCPUs (AMD EPYC).", "Our DFT code, r²SCAN DFPT Γ-point phonons, permittivity and Born charges with their ground state (5 atoms, 196 k-points, further k-points of its own for the field's response): 39 s on 16 vCPUs (AMD EPYC).", "pydefect, finite-size charge corrections, 8 runs: 2 to 4 s each on 4 vCPUs, summing to 25 s.", "Its runs, timed or not, include those on the perfect crystal, and any on an element, but not those behind its hull of competing phases."]}}